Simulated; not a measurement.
{"formula": "Ni3Bi2", "space_group": "P-3m1", "property": "optical response and colour of a metal", "method": {"name": "r²SCAN+rVV10", "program": "dft", "known_error": "In our tests on 21 metals, its reflectance near 633 nm missed the measured one by 4 percentage points in the median, but by 19 to 28 in copper, TiN and AuAl₂, and in an earlier test by 38 in VN."}, "notes": ["The spectrum is that of independent particles, without local fields or spin–orbit coupling. The free electrons' damping isn't calculated, but taken as 0.1 eV. The transitions between bands are smeared by 0.1 eV, and their lifetimes, which would smooth peaks and dips, are left out.", "A reflectance is a flat surface's at normal incidence, and the colour is that of its mirror reflection in daylight. They and ε are means over polarisations. The film is free-standing and has that mean ε, and the sunlight is AM1.5G. The sphere is far smaller than the wavelength, and a value for a range is a mean over photon energy.", "Local fields would change ε most for light polarised perpendicular to its layers.", "The lowest plasmon is taken as the first energy at which ε₁ rises through zero with an ε₂ under 2, or under 5 if that zero is sharp. The strongest peak of energy loss can lie far higher. Over 8 eV ε₁ often grazes zero, so the plasmon can be many eV wide, and another zero could have counted. Its energy hasn't been tested against measurement."], "values": {"unscreened_plasma_energy_of_free_electrons_eV": 4.51, "least_unscreened_plasma_energy_over_polarisations_eV": 3.62, "polarisation_of_plasmon_and_onset": "across c", "lowest_plasmon_eV": 15.21, "interband_onset_eV": null, "reflectance_percent": {"450 nm": 48, "550 nm": 53, "633 nm": 55, "650 nm": 56}, "permittivity_at_633_nm": {"ε1": -3.9, "ε2": 16}, "interband_ε2": {"0.5 eV": 76, "0.75 eV": 42, "1 eV": 36, "1.25 eV": 25, "1.5 eV": 19, "2 eV": 15, "3 eV": 10, "5 eV": 6.2}, "plasmonic_quality_−ε1/ε2_at_633_nm": 0.24, "colour_CIELAB": {"L*": 78, "a*": 1, "b*": 5, "C*": 5}, "sunlight_absorbed_by_an_opaque_piece_percent": 39, "daylight_through_a_10_nm_film_percent": 30, "width_of_hyperbolic_range_eV": 0.0, "absorption_of_a_small_sphere_in_water_um2_per_um3": {"400 to 700 nm": 20, "700 to 1350 nm": 5.9}, "mean_interband_ε2_from_800_to_2500_nm": 36}, "structure": {"cell": {"a": 4.003, "c": 6.837}, "sites": [["Ni", "1a", 0, 0, 0], ["Ni", "2d", "1/3", "2/3", 0.1036], ["Bi", "2d", "1/3", "2/3", 0.7172]], "relaxed_in": "r²SCAN+rVV10", "starting_structure": "a calculated one from the Open Quantum Materials Database"}, "ground_state": {"method": "r²SCAN+rVV10", "program": "dft", "energy_above_hull_meV_per_atom": 82, "magnetic_order": "none"}, "notes_on_the_results": {"notes": ["The free electrons' plasma energy is 4.51 eV (4.9 across c and 3.6 along c). The plasmon is given for light polarised across c, where the crystal conducts best. That polarisation's ε₁ first rises through zero at 5.35 eV, but with an ε₂ of 5.4 that is too damped to count as a plasmon. The lowest zero that is sharp, or has little loss, is the plasmon at 15.21 eV.", "For light polarised across c, the ε₂ of the transitions between bands is already over 1 at 0.3 eV, the lowest energy that is looked at, so no onset is given. A clear window, in which it stays under 1 just above the plasmon, is looked for only where the plasmon lies under 5 eV.", "At 633 nm, depending on the polarisation, it reflects 56% across c and 54% along c, a contrast of 2 points.", "The absorption of a small sphere of it in water has no strong, clear peak between 0.5 and 5 eV, but rises to 75 μm² per μm³ by 5 eV. The sphere's plasmon needs ε₁ near −3.5 and a small ε₂.", "From 2.79 eV to 3.55 eV, ε₁ is negative for one polarisation and positive for another, and that is the widest of several such stretches. But to count as hyperbolic it has to be larger in size than ε₂ in both, and no such range is 0.05 eV wide. Within that stretch it comes nearest at 3.40 eV, where ε is −1.2 + 11i across c and 1.1 + 10i along c."]}, "run_times": {"this_property": ["r²SCAN+rVV10 single point with independent-particle optics (5 atoms, 847 k-points, 88 bands, k·p interpolation between the k-points): 80 s on 4 vCPUs (Intel Xeon)."]}}